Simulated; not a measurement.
{"formula": "CsGdMnSe3", "space_group": "Cmcm", "property": "magnetic ground state among collinear orders", "method": {"name": "r²SCAN+rVV10", "program": "dft", "known_error": "On insulators without a U in our tests, it told rightly whether a magnet has a net moment or is an antiferromagnet in 124 of 135, missed measured ordered moments by 0.4 μB on average, and gave an order to 9 of 22 that really have none. Its competing phases and elements may have used one too. Put on one zero, their energies agreed within 0.13 meV per atom in nine of ten, but about one magnetic run in fifty ended in another state."}, "notes": ["The moments are spins alone, and a site's is that within a sphere whose radius is about 0.4 of its atom's shortest bond.", "Without a U, the gap in r²SCAN+rVV10 of a compound with moments on an open d shell can be several times too narrow."], "caution": "Some of these results are doubtful; see the notes after them.", "structure": {"cell": {"a": 4.205, "b": 15.741, "c": 11.109}, "sites": [["Cs", "4c", 0, 0.2605, 0.25], ["Gd", "4a", 0, 0, 0], ["Mn", "4c", 0, 0.5404, 0.25], ["Se", "4c", 0, 0.9473, 0.25], ["Se", "8f", 0, 0.3797, 0.5571]], "relaxed_in": "r²SCAN+rVV10", "starting_structure": "a measured one from the Crystallography Open Database"}, "values": {"magnetic_order": "antiferromagnetic", "kind_of_order_is_decided_in_this_method": true, "net_moment_μB_per_formula_unit": 0.0, "site_moments_μB": {"Gd": [6.99, -6.99], "Mn": [4.14, -4.14]}, "list_of_orders": [{"order": "the ground state's order (spins opposed in all of the Mn–Mn pairs at 4.23 Å, none at 5.71 Å, half of the Gd–Mn pairs at 3.55 Å and half at 7.74 Å)", "energy_meV_per_magnetic_atom": -40}, {"order": "spins opposed in all of the Mn–Mn pairs at 4.23 Å, all at 5.71 Å, half of the Gd–Mn pairs at 3.55 Å and all at 7.74 Å", "energy_meV_per_magnetic_atom": -31}, {"order": "spins opposed in all of the Mn–Mn pairs at 4.23 Å, all at 5.71 Å, half of the Gd–Mn pairs at 3.55 Å and none at 7.74 Å", "energy_meV_per_magnetic_atom": -31}, {"order": "Gd opposed to Mn (spins opposed in none of the Mn–Mn pairs at 4.23 Å, none at 5.71 Å, all of the Gd–Mn pairs at 3.55 Å and all at 7.74 Å)", "energy_meV_per_magnetic_atom": -16.4}, {"order": "parallel spins", "energy_meV_per_magnetic_atom": 0}]}, "ground_state": {"method": "r²SCAN+rVV10", "program": "dft", "energy_above_hull_meV_per_atom": 0}, "notes_on_the_results": {"notes": ["By their coarse meshes of k-points, the list's energies can be several meV off.", "Mn spins are opposed in all of the Mn–Mn pairs at 4.21 Å and in none at 5.70 Å. Gd spins are opposed in all of the Gd–Gd pairs at 4.21 Å and in all at 5.55 Å.", "This is the lowest state found from ten collinear starts. The list's distances and energies, per Gd or Mn atom, are from rougher runs with fewer k-points, on the structure relaxed from parallel spins. With the two compared states relaxed and with the full k-points, this state lies 40 meV per Gd or Mn atom below parallel spins. The list leaves out further states, from −25 up.", "In its magnetic order, a distortion shifts atoms by up to 0.01 Å, which is averaged out in the structure that is given."]}}